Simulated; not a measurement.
{"series": "dissociative adsorption, as the face changes (reaction: PH₃(g) → PH₂* + H*; crystal: Si; cover of the other sites: H)", "what_changes": "the face", "about": "These values are gathered from the members' own records, and the series may have further members that aren't given here. A pair of members is compared in the methods that have both. The methods disagree on it if two put it in opposite orders, each by more than any stated margin, and it's otherwise too close to tell if one is within that margin. Signs are counted likewise. A percentage is null where the mean size is within the margin. Agreement between methods doesn't show that they're right.", "quantities": [{"quantity": "the barrier from the lowest earlier minimum on the surface to the saddle, in eV", "methods_and_checks": [{"for": ["(001)-2×1 with rebonded SB steps, at two neighbouring rebonded atoms at a step's foot (bare Si and bare Si)", "(001)-2×1 with unrebonded SB steps, at two neighbouring atoms of a step's edge (bare Si and bare Si)", "(111), at two neighbouring top atoms (bare Si and bare Si)"], "about": "Plane-wave PAW DFT on slabs in the DFT code, with no zero-point terms. A learned potential proposed the structures, r²SCAN+rVV10 converged them, and any other method is a single point on those. This sort of step missed our check against measurements. Against 3 measured activation energies of hydrides' and HCl's sticking on Si(001) and Ge(001), with zero-point terms added and the lowest of our mechanisms for each, r²SCAN+rVV10 was off by 0.33 eV on average (98% of their mean size), and too low in each. On the same structures the error was 0.26 eV (77%) in HSE06-D3(BJ), 0.21 eV (62%) in rev-vdW-DF2, 0.19 eV (57%) in RPBE. An apparent activation energy of sticking is only a rough measure of the saddle's energy from the gas. RPBE has no dispersion term, so can put a state that dispersion binds, as it does a large adsorbed molecule, far too high. The methods' agreement is therefore also counted without it."}, {"for": ["(001)-2×1, at the two atoms of one dimer (bare Si and bare Si)", "(110), at two bonded surface atoms (bare Si and bare Si)"], "about": "Plane-wave PAW DFT on slabs in the DFT code, with no zero-point terms. A learned potential proposed the structures, r²SCAN+rVV10 converged them, and any other method is a single point on those. This sort of step missed our check against measurements. Against 3 measured activation energies of hydrides' and HCl's sticking on Si(001) and Ge(001), with zero-point terms added and the lowest of our mechanisms for each, r²SCAN+rVV10 was off by 0.33 eV on average (98% of their mean size), and too low in each. On the same structures the error was 0.26 eV (77%) in HSE06-D3(BJ), 0.21 eV (62%) in rev-vdW-DF2, 0.19 eV (57%) in RPBE. An apparent activation energy of sticking is only a rough measure of the saddle's energy from the gas. RPBE has no dispersion term, so can put a state that dispersion binds, as it does a large adsorbed molecule, far too high. The methods' agreement is therefore also counted without it. A value “on a cluster” is a hybrid's on the slab, corrected to the named method on a cluster that is cut from it, and so isn't independent of that hybrid's."}], "members": [{"member": "(001)-2×1 with rebonded SB steps, at two neighbouring rebonded atoms at a step's foot (bare Si and bare Si)", "r²SCAN+rVV10": 0.04, "HSE06-D3(BJ)": 0.06, "rev-vdW-DF2": 0.06, "RPBE": 0.06}, {"member": "(001)-2×1 with unrebonded SB steps, at two neighbouring atoms of a step's edge (bare Si and bare Si)", "note": "Its own record lists a doubt.", "r²SCAN+rVV10": 0.11, "HSE06-D3(BJ)": 0.12, "rev-vdW-DF2": 0.1, "RPBE": 0.09}, {"member": "(001)-2×1, at the two atoms of one dimer (bare Si and bare Si)", "r²SCAN+rVV10": 0.58, "CCSD(T) on a cluster": 0.77, "HSE06-D3(BJ)": 0.64, "rev-vdW-DF2": 0.58, "RPBE": 0.56, "ωB97M-V on a cluster": 0.87}, {"member": "(110), at two bonded surface atoms (bare Si and bare Si)", "r²SCAN+rVV10": 0.59, "CCSD(T) on a cluster": 0.79, "HSE06-D3(BJ)": 0.67, "rev-vdW-DF2": 0.58, "RPBE": 0.55, "ωB97M-V on a cluster": 0.88}, {"member": "(111), at two neighbouring top atoms (bare Si and bare Si)", "r²SCAN+rVV10": 0.09, "HSE06-D3(BJ)": 0.12, "rev-vdW-DF2": 0.1, "RPBE": 0.11}], "agreement": {"margin": 0.03, "all methods but RPBE and CCSD(T) on a cluster and ωB97M-V on a cluster": {"on_each_member's_sign": {"agree": 5, "disagree": 0}, "on_each_pair's_order": {"agree": 8, "disagree": 0, "too_close_to_tell": 2}}, "all methods": {"on_each_member's_sign": {"agree": 5, "disagree": 0}, "on_each_pair's_order": {"agree": 7, "disagree": 0, "too_close_to_tell": 3}}, "HSE06-D3(BJ) against r²SCAN+rVV10": {"on_each_member's_sign": {"agree": 5, "disagree": 0}, "on_each_pair's_order": {"agree": 8, "disagree": 0, "too_close_to_tell": 2}, "mean_difference": 0.04, "mean_absolute_difference_as_percent_of_the_mean_size": 14.2, "mean_absolute_difference_in_changes_between_members_as_percent_of_their_mean_size": 11.3}, "rev-vdW-DF2 against r²SCAN+rVV10": {"on_each_member's_sign": {"agree": 5, "disagree": 0}, "on_each_pair's_order": {"agree": 8, "disagree": 0, "too_close_to_tell": 2}, "mean_difference": 0.002, "mean_absolute_difference_as_percent_of_the_mean_size": 3.5, "mean_absolute_difference_in_changes_between_members_as_percent_of_their_mean_size": 5.0}, "RPBE against r²SCAN+rVV10": {"on_each_member's_sign": {"agree": 5, "disagree": 0}, "on_each_pair's_order": {"agree": 7, "disagree": 0, "too_close_to_tell": 3}, "mean_difference": -0.008, "mean_absolute_difference_as_percent_of_the_mean_size": 8.5, "mean_absolute_difference_in_changes_between_members_as_percent_of_their_mean_size": 10.1}, "CCSD(T) on a cluster against r²SCAN+rVV10": {"on_each_member's_sign": {"agree": 2, "disagree": 0}, "on_each_pair's_order": {"agree": 0, "disagree": 0, "too_close_to_tell": 1}, "mean_difference": 0.195, "mean_absolute_difference_as_percent_of_the_mean_size": 33.3, "mean_absolute_difference_in_changes_between_members_as_percent_of_their_mean_size": null}, "ωB97M-V on a cluster against r²SCAN+rVV10": {"on_each_member's_sign": {"agree": 2, "disagree": 0}, "on_each_pair's_order": {"agree": 0, "disagree": 0, "too_close_to_tell": 1}, "mean_difference": 0.29, "mean_absolute_difference_as_percent_of_the_mean_size": 49.6, "mean_absolute_difference_in_changes_between_members_as_percent_of_their_mean_size": null}}}, {"quantity": "the largest rise on the whole way from the reactants to the products, any desorption included, in eV", "methods_and_checks": [{"for": ["(001)-2×1 with rebonded SB steps, at two neighbouring rebonded atoms at a step's foot (bare Si and bare Si)", "(001)-2×1 with unrebonded SB steps, at two neighbouring atoms of a step's edge (bare Si and bare Si)", "(111), at two neighbouring top atoms (bare Si and bare Si)"], "about": "Plane-wave PAW DFT on slabs in the DFT code, with no zero-point terms. A learned potential proposed the structures, r²SCAN+rVV10 converged them, and any other method is a single point on those. This sort of step missed our check against measurements. Against 3 measured activation energies of hydrides' and HCl's sticking on Si(001) and Ge(001), with zero-point terms added and the lowest of our mechanisms for each, r²SCAN+rVV10 was off by 0.33 eV on average (98% of their mean size), and too low in each. On the same structures the error was 0.26 eV (77%) in HSE06-D3(BJ), 0.21 eV (62%) in rev-vdW-DF2, 0.19 eV (57%) in RPBE. An apparent activation energy of sticking is only a rough measure of the saddle's energy from the gas. RPBE has no dispersion term, so can put a state that dispersion binds, as it does a large adsorbed molecule, far too high. The methods' agreement is therefore also counted without it."}, {"for": ["(001)-2×1, at the two atoms of one dimer (bare Si and bare Si)", "(110), at two bonded surface atoms (bare Si and bare Si)"], "about": "Plane-wave PAW DFT on slabs in the DFT code, with no zero-point terms. A learned potential proposed the structures, r²SCAN+rVV10 converged them, and any other method is a single point on those. This sort of step missed our check against measurements. Against 3 measured activation energies of hydrides' and HCl's sticking on Si(001) and Ge(001), with zero-point terms added and the lowest of our mechanisms for each, r²SCAN+rVV10 was off by 0.33 eV on average (98% of their mean size), and too low in each. On the same structures the error was 0.26 eV (77%) in HSE06-D3(BJ), 0.21 eV (62%) in rev-vdW-DF2, 0.19 eV (57%) in RPBE. An apparent activation energy of sticking is only a rough measure of the saddle's energy from the gas. RPBE has no dispersion term, so can put a state that dispersion binds, as it does a large adsorbed molecule, far too high. The methods' agreement is therefore also counted without it. A value “on a cluster” is a hybrid's on the slab, corrected to the named method on a cluster that is cut from it, and so isn't independent of that hybrid's."}], "members": [{"member": "(001)-2×1 with rebonded SB steps, at two neighbouring rebonded atoms at a step's foot (bare Si and bare Si)", "r²SCAN+rVV10": 0.04, "HSE06-D3(BJ)": 0.06, "rev-vdW-DF2": 0.06, "RPBE": 0.06}, {"member": "(001)-2×1 with unrebonded SB steps, at two neighbouring atoms of a step's edge (bare Si and bare Si)", "note": "Its own record lists a doubt.", "r²SCAN+rVV10": 0.11, "HSE06-D3(BJ)": 0.12, "rev-vdW-DF2": 0.1, "RPBE": 0.09}, {"member": "(001)-2×1, at the two atoms of one dimer (bare Si and bare Si)", "r²SCAN+rVV10": 0.58, "CCSD(T) on a cluster": 0.77, "HSE06-D3(BJ)": 0.64, "rev-vdW-DF2": 0.58, "RPBE": 0.56, "ωB97M-V on a cluster": 0.87}, {"member": "(110), at two bonded surface atoms (bare Si and bare Si)", "r²SCAN+rVV10": 0.59, "CCSD(T) on a cluster": 0.79, "HSE06-D3(BJ)": 0.67, "rev-vdW-DF2": 0.58, "RPBE": 0.55, "ωB97M-V on a cluster": 0.88}, {"member": "(111), at two neighbouring top atoms (bare Si and bare Si)", "r²SCAN+rVV10": 0.09, "HSE06-D3(BJ)": 0.12, "rev-vdW-DF2": 0.1, "RPBE": 0.11}], "agreement": {"margin": 0.03, "all methods but RPBE and CCSD(T) on a cluster and ωB97M-V on a cluster": {"on_each_member's_sign": {"agree": 5, "disagree": 0}, "on_each_pair's_order": {"agree": 8, "disagree": 0, "too_close_to_tell": 2}}, "all methods": {"on_each_member's_sign": {"agree": 5, "disagree": 0}, "on_each_pair's_order": {"agree": 7, "disagree": 0, "too_close_to_tell": 3}}, "HSE06-D3(BJ) against r²SCAN+rVV10": {"on_each_member's_sign": {"agree": 5, "disagree": 0}, "on_each_pair's_order": {"agree": 8, "disagree": 0, "too_close_to_tell": 2}, "mean_difference": 0.04, "mean_absolute_difference_as_percent_of_the_mean_size": 14.2, "mean_absolute_difference_in_changes_between_members_as_percent_of_their_mean_size": 11.3}, "rev-vdW-DF2 against r²SCAN+rVV10": {"on_each_member's_sign": {"agree": 5, "disagree": 0}, "on_each_pair's_order": {"agree": 8, "disagree": 0, "too_close_to_tell": 2}, "mean_difference": 0.002, "mean_absolute_difference_as_percent_of_the_mean_size": 3.5, "mean_absolute_difference_in_changes_between_members_as_percent_of_their_mean_size": 5.0}, "RPBE against r²SCAN+rVV10": {"on_each_member's_sign": {"agree": 5, "disagree": 0}, "on_each_pair's_order": {"agree": 7, "disagree": 0, "too_close_to_tell": 3}, "mean_difference": -0.008, "mean_absolute_difference_as_percent_of_the_mean_size": 8.5, "mean_absolute_difference_in_changes_between_members_as_percent_of_their_mean_size": 10.1}, "CCSD(T) on a cluster against r²SCAN+rVV10": {"on_each_member's_sign": {"agree": 2, "disagree": 0}, "on_each_pair's_order": {"agree": 0, "disagree": 0, "too_close_to_tell": 1}, "mean_difference": 0.195, "mean_absolute_difference_as_percent_of_the_mean_size": 33.3, "mean_absolute_difference_in_changes_between_members_as_percent_of_their_mean_size": null}, "ωB97M-V on a cluster against r²SCAN+rVV10": {"on_each_member's_sign": {"agree": 2, "disagree": 0}, "on_each_pair's_order": {"agree": 0, "disagree": 0, "too_close_to_tell": 1}, "mean_difference": 0.29, "mean_absolute_difference_as_percent_of_the_mean_size": 49.6, "mean_absolute_difference_in_changes_between_members_as_percent_of_their_mean_size": null}}}, {"quantity": "the saddle's energy from the gas, in eV", "methods_and_checks": [{"for": ["(001)-2×1 with rebonded SB steps, at two neighbouring rebonded atoms at a step's foot (bare Si and bare Si)", "(001)-2×1 with unrebonded SB steps, at two neighbouring atoms of a step's edge (bare Si and bare Si)", "(111), at two neighbouring top atoms (bare Si and bare Si)"], "about": "Plane-wave PAW DFT on slabs in the DFT code, with no zero-point terms. A learned potential proposed the structures, r²SCAN+rVV10 converged them, and any other method is a single point on those. This sort of step missed our check against measurements. Against 3 measured activation energies of hydrides' and HCl's sticking on Si(001) and Ge(001), with zero-point terms added and the lowest of our mechanisms for each, r²SCAN+rVV10 was off by 0.33 eV on average (98% of their mean size), and too low in each. On the same structures the error was 0.26 eV (77%) in HSE06-D3(BJ), 0.21 eV (62%) in rev-vdW-DF2, 0.19 eV (57%) in RPBE. An apparent activation energy of sticking is only a rough measure of the saddle's energy from the gas. RPBE has no dispersion term, so can put a state that dispersion binds, as it does a large adsorbed molecule, far too high. The methods' agreement is therefore also counted without it."}, {"for": ["(001)-2×1, at the two atoms of one dimer (bare Si and bare Si)", "(110), at two bonded surface atoms (bare Si and bare Si)"], "about": "Plane-wave PAW DFT on slabs in the DFT code, with no zero-point terms. A learned potential proposed the structures, r²SCAN+rVV10 converged them, and any other method is a single point on those. This sort of step missed our check against measurements. Against 3 measured activation energies of hydrides' and HCl's sticking on Si(001) and Ge(001), with zero-point terms added and the lowest of our mechanisms for each, r²SCAN+rVV10 was off by 0.33 eV on average (98% of their mean size), and too low in each. On the same structures the error was 0.26 eV (77%) in HSE06-D3(BJ), 0.21 eV (62%) in rev-vdW-DF2, 0.19 eV (57%) in RPBE. An apparent activation energy of sticking is only a rough measure of the saddle's energy from the gas. RPBE has no dispersion term, so can put a state that dispersion binds, as it does a large adsorbed molecule, far too high. The methods' agreement is therefore also counted without it. A value “on a cluster” is a hybrid's on the slab, corrected to the named method on a cluster that is cut from it, and so isn't independent of that hybrid's."}], "members": [{"member": "(001)-2×1 with rebonded SB steps, at two neighbouring rebonded atoms at a step's foot (bare Si and bare Si)", "r²SCAN+rVV10": -0.92, "HSE06-D3(BJ)": -1.07, "rev-vdW-DF2": -1.0, "RPBE": -0.57}, {"member": "(001)-2×1 with unrebonded SB steps, at two neighbouring atoms of a step's edge (bare Si and bare Si)", "note": "Its own record lists a doubt.", "r²SCAN+rVV10": -0.83, "HSE06-D3(BJ)": -1.02, "rev-vdW-DF2": -0.9, "RPBE": -0.27}, {"member": "(001)-2×1, at the two atoms of one dimer (bare Si and bare Si)", "r²SCAN+rVV10": -0.51, "CCSD(T) on a cluster": -0.26, "HSE06-D3(BJ)": -0.59, "rev-vdW-DF2": -0.41, "RPBE": -0.02, "ωB97M-V on a cluster": -0.23}, {"member": "(110), at two bonded surface atoms (bare Si and bare Si)", "r²SCAN+rVV10": -0.53, "CCSD(T) on a cluster": -0.27, "HSE06-D3(BJ)": -0.57, "rev-vdW-DF2": -0.39, "RPBE": 0.08, "ωB97M-V on a cluster": -0.21}, {"member": "(111), at two neighbouring top atoms (bare Si and bare Si)", "r²SCAN+rVV10": -0.94, "HSE06-D3(BJ)": -1.08, "rev-vdW-DF2": -1.04, "RPBE": -0.52}], "agreement": {"margin": 0.03, "all methods but RPBE and CCSD(T) on a cluster and ωB97M-V on a cluster": {"on_each_member's_sign": {"agree": 5, "disagree": 0}, "on_each_pair's_order": {"agree": 8, "disagree": 0, "too_close_to_tell": 2}}, "all methods": {"on_each_member's_sign": {"agree": 3, "disagree": 1, "too_close_to_tell": 1}, "on_each_pair's_order": {"agree": 8, "disagree": 1, "too_close_to_tell": 1}}, "HSE06-D3(BJ) against r²SCAN+rVV10": {"on_each_member's_sign": {"agree": 5, "disagree": 0}, "on_each_pair's_order": {"agree": 8, "disagree": 0, "too_close_to_tell": 2}, "mean_difference": -0.12, "mean_absolute_difference_as_percent_of_the_mean_size": 16.1, "mean_absolute_difference_in_changes_between_members_as_percent_of_their_mean_size": 29.6}, "rev-vdW-DF2 against r²SCAN+rVV10": {"on_each_member's_sign": {"agree": 5, "disagree": 0}, "on_each_pair's_order": {"agree": 8, "disagree": 0, "too_close_to_tell": 2}, "mean_difference": -0.002, "mean_absolute_difference_as_percent_of_the_mean_size": 13.1, "mean_absolute_difference_in_changes_between_members_as_percent_of_their_mean_size": 52.8}, "RPBE against r²SCAN+rVV10": {"on_each_member's_sign": {"agree": 3, "disagree": 1, "too_close_to_tell": 1}, "on_each_pair's_order": {"agree": 8, "disagree": 0, "too_close_to_tell": 2}, "mean_difference": 0.486, "mean_absolute_difference_as_percent_of_the_mean_size": 65.1, "mean_absolute_difference_in_changes_between_members_as_percent_of_their_mean_size": 52.8}, "CCSD(T) on a cluster against r²SCAN+rVV10": {"on_each_member's_sign": {"agree": 2, "disagree": 0}, "on_each_pair's_order": {"agree": 0, "disagree": 0, "too_close_to_tell": 1}, "mean_difference": 0.255, "mean_absolute_difference_as_percent_of_the_mean_size": 49.0, "mean_absolute_difference_in_changes_between_members_as_percent_of_their_mean_size": null}, "ωB97M-V on a cluster against r²SCAN+rVV10": {"on_each_member's_sign": {"agree": 2, "disagree": 0}, "on_each_pair's_order": {"agree": 0, "disagree": 0, "too_close_to_tell": 1}, "mean_difference": 0.3, "mean_absolute_difference_as_percent_of_the_mean_size": 57.7, "mean_absolute_difference_in_changes_between_members_as_percent_of_their_mean_size": null}}}, {"quantity": "the adsorption energy, in eV", "methods_and_checks": [{"for": ["(001)-2×1 with rebonded SB steps, at two neighbouring rebonded atoms at a step's foot (bare Si and bare Si)", "(001)-2×1 with unrebonded SB steps, at two neighbouring atoms of a step's edge (bare Si and bare Si)", "(111), at two neighbouring top atoms (bare Si and bare Si)"], "about": "Plane-wave PAW DFT on slabs in the DFT code, with no zero-point terms. A learned potential proposed the structures, r²SCAN+rVV10 converged them, and any other method is a single point on those. This sort of step missed our check against measurements. Against 3 measured activation energies of hydrides' and HCl's sticking on Si(001) and Ge(001), with zero-point terms added and the lowest of our mechanisms for each, r²SCAN+rVV10 was off by 0.33 eV on average (98% of their mean size), and too low in each. On the same structures the error was 0.26 eV (77%) in HSE06-D3(BJ), 0.21 eV (62%) in rev-vdW-DF2, 0.19 eV (57%) in RPBE. An apparent activation energy of sticking is only a rough measure of the saddle's energy from the gas. RPBE has no dispersion term, so can put a state that dispersion binds, as it does a large adsorbed molecule, far too high. The methods' agreement is therefore also counted without it."}, {"for": ["(001)-2×1, at the two atoms of one dimer (bare Si and bare Si)", "(110), at two bonded surface atoms (bare Si and bare Si)"], "about": "Plane-wave PAW DFT on slabs in the DFT code, with no zero-point terms. A learned potential proposed the structures, r²SCAN+rVV10 converged them, and any other method is a single point on those. This sort of step missed our check against measurements. Against 3 measured activation energies of hydrides' and HCl's sticking on Si(001) and Ge(001), with zero-point terms added and the lowest of our mechanisms for each, r²SCAN+rVV10 was off by 0.33 eV on average (98% of their mean size), and too low in each. On the same structures the error was 0.26 eV (77%) in HSE06-D3(BJ), 0.21 eV (62%) in rev-vdW-DF2, 0.19 eV (57%) in RPBE. An apparent activation energy of sticking is only a rough measure of the saddle's energy from the gas. RPBE has no dispersion term, so can put a state that dispersion binds, as it does a large adsorbed molecule, far too high. The methods' agreement is therefore also counted without it. A value “on a cluster” is a hybrid's on the slab, corrected to the named method on a cluster that is cut from it, and so isn't independent of that hybrid's."}], "members": [{"member": "(001)-2×1 with rebonded SB steps, at two neighbouring rebonded atoms at a step's foot (bare Si and bare Si)", "r²SCAN+rVV10": -0.96, "HSE06-D3(BJ)": -1.12, "rev-vdW-DF2": -1.06, "RPBE": -0.63}, {"member": "(001)-2×1 with unrebonded SB steps, at two neighbouring atoms of a step's edge (bare Si and bare Si)", "note": "Its own record lists a doubt.", "r²SCAN+rVV10": -0.93, "HSE06-D3(BJ)": -1.14, "rev-vdW-DF2": -1.01, "RPBE": -0.36}, {"member": "(001)-2×1, at the two atoms of one dimer (bare Si and bare Si)", "r²SCAN+rVV10": -1.09, "CCSD(T) on a cluster": -1.03, "HSE06-D3(BJ)": -1.23, "rev-vdW-DF2": -0.98, "RPBE": -0.58, "ωB97M-V on a cluster": -1.1}, {"member": "(110), at two bonded surface atoms (bare Si and bare Si)", "r²SCAN+rVV10": -1.12, "CCSD(T) on a cluster": -1.06, "HSE06-D3(BJ)": -1.24, "rev-vdW-DF2": -0.97, "RPBE": -0.47, "ωB97M-V on a cluster": -1.09}, {"member": "(111), at two neighbouring top atoms (bare Si and bare Si)", "r²SCAN+rVV10": -1.03, "HSE06-D3(BJ)": -1.19, "rev-vdW-DF2": -1.14, "RPBE": -0.63}], "agreement": {"margin": 0.03, "all methods but RPBE and CCSD(T) on a cluster and ωB97M-V on a cluster": {"on_each_member's_sign": {"agree": 5, "disagree": 0}, "on_each_pair's_order": {"agree": 2, "disagree": 5, "too_close_to_tell": 3}}, "all methods": {"on_each_member's_sign": {"agree": 5, "disagree": 0}, "on_each_pair's_order": {"agree": 1, "disagree": 5, "too_close_to_tell": 4}}, "HSE06-D3(BJ) against r²SCAN+rVV10": {"on_each_member's_sign": {"agree": 5, "disagree": 0}, "on_each_pair's_order": {"agree": 8, "disagree": 0, "too_close_to_tell": 2}, "mean_difference": -0.158, "mean_absolute_difference_as_percent_of_the_mean_size": 15.4, "mean_absolute_difference_in_changes_between_members_as_percent_of_their_mean_size": 39.2}, "rev-vdW-DF2 against r²SCAN+rVV10": {"on_each_member's_sign": {"agree": 5, "disagree": 0}, "on_each_pair's_order": {"agree": 2, "disagree": 5, "too_close_to_tell": 3}, "mean_difference": -0.006, "mean_absolute_difference_as_percent_of_the_mean_size": 10.7, "mean_absolute_difference_in_changes_between_members_as_percent_of_their_mean_size": 143.1}, "RPBE against r²SCAN+rVV10": {"on_each_member's_sign": {"agree": 5, "disagree": 0}, "on_each_pair's_order": {"agree": 3, "disagree": 4, "too_close_to_tell": 3}, "mean_difference": 0.492, "mean_absolute_difference_as_percent_of_the_mean_size": 48.0, "mean_absolute_difference_in_changes_between_members_as_percent_of_their_mean_size": 158.8}, "CCSD(T) on a cluster against r²SCAN+rVV10": {"on_each_member's_sign": {"agree": 2, "disagree": 0}, "on_each_pair's_order": {"agree": 0, "disagree": 0, "too_close_to_tell": 1}, "mean_difference": 0.06, "mean_absolute_difference_as_percent_of_the_mean_size": 5.4, "mean_absolute_difference_in_changes_between_members_as_percent_of_their_mean_size": 0.0}, "ωB97M-V on a cluster against r²SCAN+rVV10": {"on_each_member's_sign": {"agree": 2, "disagree": 0}, "on_each_pair's_order": {"agree": 0, "disagree": 0, "too_close_to_tell": 1}, "mean_difference": 0.01, "mean_absolute_difference_as_percent_of_the_mean_size": 1.8, "mean_absolute_difference_in_changes_between_members_as_percent_of_their_mean_size": 133.3}}}, {"quantity": "the reaction energy, in eV", "methods_and_checks": [{"for": ["(001)-2×1 with rebonded SB steps, at two neighbouring rebonded atoms at a step's foot (bare Si and bare Si)", "(001)-2×1 with unrebonded SB steps, at two neighbouring atoms of a step's edge (bare Si and bare Si)", "(111), at two neighbouring top atoms (bare Si and bare Si)"], "about": "Plane-wave PAW DFT on slabs in the DFT code, with no zero-point terms. A learned potential proposed the structures, r²SCAN+rVV10 converged them, and any other method is a single point on those. This sort of step missed our check against measurements. Against 3 measured activation energies of hydrides' and HCl's sticking on Si(001) and Ge(001), with zero-point terms added and the lowest of our mechanisms for each, r²SCAN+rVV10 was off by 0.33 eV on average (98% of their mean size), and too low in each. On the same structures the error was 0.26 eV (77%) in HSE06-D3(BJ), 0.21 eV (62%) in rev-vdW-DF2, 0.19 eV (57%) in RPBE. An apparent activation energy of sticking is only a rough measure of the saddle's energy from the gas. RPBE has no dispersion term, so can put a state that dispersion binds, as it does a large adsorbed molecule, far too high. The methods' agreement is therefore also counted without it."}, {"for": ["(001)-2×1, at the two atoms of one dimer (bare Si and bare Si)", "(110), at two bonded surface atoms (bare Si and bare Si)"], "about": "Plane-wave PAW DFT on slabs in the DFT code, with no zero-point terms. A learned potential proposed the structures, r²SCAN+rVV10 converged them, and any other method is a single point on those. This sort of step missed our check against measurements. Against 3 measured activation energies of hydrides' and HCl's sticking on Si(001) and Ge(001), with zero-point terms added and the lowest of our mechanisms for each, r²SCAN+rVV10 was off by 0.33 eV on average (98% of their mean size), and too low in each. On the same structures the error was 0.26 eV (77%) in HSE06-D3(BJ), 0.21 eV (62%) in rev-vdW-DF2, 0.19 eV (57%) in RPBE. An apparent activation energy of sticking is only a rough measure of the saddle's energy from the gas. RPBE has no dispersion term, so can put a state that dispersion binds, as it does a large adsorbed molecule, far too high. The methods' agreement is therefore also counted without it. A value “on a cluster” is a hybrid's on the slab, corrected to the named method on a cluster that is cut from it, and so isn't independent of that hybrid's."}], "members": [{"member": "(001)-2×1 with rebonded SB steps, at two neighbouring rebonded atoms at a step's foot (bare Si and bare Si)", "r²SCAN+rVV10": -2.59, "HSE06-D3(BJ)": -2.68, "rev-vdW-DF2": -2.56, "RPBE": -2.18}, {"member": "(001)-2×1 with unrebonded SB steps, at two neighbouring atoms of a step's edge (bare Si and bare Si)", "note": "Its own record lists a doubt.", "r²SCAN+rVV10": -2.45, "HSE06-D3(BJ)": -2.58, "rev-vdW-DF2": -2.43, "RPBE": -1.85}, {"member": "(001)-2×1, at the two atoms of one dimer (bare Si and bare Si)", "r²SCAN+rVV10": -2.5, "CCSD(T) on a cluster": -2.47, "HSE06-D3(BJ)": -2.55, "rev-vdW-DF2": -2.28, "RPBE": -1.91, "ωB97M-V on a cluster": -2.54}, {"member": "(110), at two bonded surface atoms (bare Si and bare Si)", "r²SCAN+rVV10": -2.45, "CCSD(T) on a cluster": -2.46, "HSE06-D3(BJ)": -2.51, "rev-vdW-DF2": -2.21, "RPBE": -1.73, "ωB97M-V on a cluster": -2.46}, {"member": "(111), at two neighbouring top atoms (bare Si and bare Si)", "r²SCAN+rVV10": -2.62, "HSE06-D3(BJ)": -2.72, "rev-vdW-DF2": -2.62, "RPBE": -2.15}], "agreement": {"margin": 0.03, "all methods but RPBE and CCSD(T) on a cluster and ωB97M-V on a cluster": {"on_each_member's_sign": {"agree": 5, "disagree": 0}, "on_each_pair's_order": {"agree": 7, "disagree": 1, "too_close_to_tell": 2}}, "all methods": {"on_each_member's_sign": {"agree": 5, "disagree": 0}, "on_each_pair's_order": {"agree": 6, "disagree": 1, "too_close_to_tell": 3}}, "HSE06-D3(BJ) against r²SCAN+rVV10": {"on_each_member's_sign": {"agree": 5, "disagree": 0}, "on_each_pair's_order": {"agree": 7, "disagree": 0, "too_close_to_tell": 3}, "mean_difference": -0.086, "mean_absolute_difference_as_percent_of_the_mean_size": 3.4, "mean_absolute_difference_in_changes_between_members_as_percent_of_their_mean_size": 41.7}, "rev-vdW-DF2 against r²SCAN+rVV10": {"on_each_member's_sign": {"agree": 5, "disagree": 0}, "on_each_pair's_order": {"agree": 7, "disagree": 1, "too_close_to_tell": 2}, "mean_difference": 0.102, "mean_absolute_difference_as_percent_of_the_mean_size": 4.0, "mean_absolute_difference_in_changes_between_members_as_percent_of_their_mean_size": 141.7}, "RPBE against r²SCAN+rVV10": {"on_each_member's_sign": {"agree": 5, "disagree": 0}, "on_each_pair's_order": {"agree": 8, "disagree": 0, "too_close_to_tell": 2}, "mean_difference": 0.558, "mean_absolute_difference_as_percent_of_the_mean_size": 22.1, "mean_absolute_difference_in_changes_between_members_as_percent_of_their_mean_size": 156.3}, "CCSD(T) on a cluster against r²SCAN+rVV10": {"on_each_member's_sign": {"agree": 2, "disagree": 0}, "on_each_pair's_order": {"agree": 0, "disagree": 0, "too_close_to_tell": 1}, "mean_difference": 0.01, "mean_absolute_difference_as_percent_of_the_mean_size": 0.8, "mean_absolute_difference_in_changes_between_members_as_percent_of_their_mean_size": 80.0}, "ωB97M-V on a cluster against r²SCAN+rVV10": {"on_each_member's_sign": {"agree": 2, "disagree": 0}, "on_each_pair's_order": {"agree": 1, "disagree": 0}, "mean_difference": -0.025, "mean_absolute_difference_as_percent_of_the_mean_size": 1.0, "mean_absolute_difference_in_changes_between_members_as_percent_of_their_mean_size": 60.0}}}]}